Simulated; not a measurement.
{"formula": "Sr6CaZr(BO3)6", "space_group": "R-3", "property": "point defect", "of": {"defect": "Zr vacancy"}, "method": {"name": "r²SCAN supercell at one k-point, searched from several starting structures in PBEsol, corrected for its size, and set against HSE06's band edges", "program": "VASP 6.6.1, with our DFT code for the band edges and the permittivity, and pydefect 0.10.1 for the correction", "known_error": "This sort of defect wasn't checked systematically, but donors' levels deeper than 0.1 eV were 0.4 eV from measured ones on average, and anion vacancies' 0.6 eV, and localised holes were up to 0.8 eV too deep; formation energies were 0.5 eV off for Schottky and Frenkel pairs, nearly all in halides, and a like calculation of neutral oxygen vacancies was 0.8 eV off."}, "notes": ["Charges from +4 to −4 were calculated, in a supercell of 128 atoms whose images lie 12.3 Å apart. There, at one mean-value k-point, away from Γ, VASP relaxed 57 defect structures with PBEsol, and then, with r²SCAN, the best at each charge that the defect held. A relaxation stops, often at its first step in the second functional, once it is predicted to gain under 4 meV more in the first or 8 meV in the second, and that gain is counted. One that runs out of steps may have up to 50 meV left. The size correction (after Kumagai and Oba) uses a static permittivity of 11.7 to 12.0 by axis.", "The remaining notes are on the crystal's structure and ground state.", "The gap in r²SCAN is typically 20 to 30% too narrow, by our tests."], "caution": "Some of these results are doubtful; see the notes after them.", "values": {"host_band_gap_eV": 6.08, "stable_charges": null, "transition_levels": [{"charges": "-2/-3", "above_valence_band_eV": null, "below_conduction_band_eV": null}, {"charges": "-3/-4", "above_valence_band_eV": 2.71, "below_conduction_band_eV": 3.37, "kind": "hole localised at the defect"}], "formation_energy_with_fermi_level_at_valence_band_top_eV": {"0": 5.85, "-2": null, "-3": 10.35, "-4": 13.06}, "formation_energy_with_fermi_level_in_mid_gap_eV": 0.9, "growth_for_these_energies": {"favours_the_defect": "most", "chemical_potentials_from_elements_at_0_K_eV": {"Zr": -9.14}, "in_equilibrium_with": ["O₂ gas at 1000 K and 1 bar", "solid Sr₃(BO₃)₂ from the Materials Project", "solid SrCaB₂O₅ (structure by analogy)", "solid SrB₂O₄ from the Materials Project"]}, "opposite_growth": {"chemical_potentials_from_elements_at_0_K_eV": {"Zr": -2.49}, "in_equilibrium_with": ["solid Sr₃(BO₃)₂ from the Materials Project", "solid Sr₂Zr₇O₁₆ from the Materials Project", "solid ZrB₂ from the Materials Project", "solid Ca₃(BO₃)₂ from the Materials Project"], "adds_to_formation_energy_eV": 6.66}, "unpaired_electrons": {"-3": 1, "-4": 0}, "capture_of_a_carrier": {"charge_before": -3, "captures": "electron", "zero_phonon_line_eV": 3.37, "relaxation_energy_eV": 1.35, "mean_phonon_energy_meV": 78, "huang_rhys_factor": 17.3, "classical_barrier_to_nonradiative_capture_eV": 0.75, "emission_peak_if_radiative_eV": 2.01, "emission_width_at_300_K_eV": 0.8}}, "structure": {"cell": {"a": 12.298, "c": 9.349}, "sites": [["Sr", "18f", 0.0365, 0.4664, 0.3133], ["Ca", "3a", 0, 0, 0], ["Zr", "3b", 0, 0, 0.5], ["B", "18f", 0.0598, 0.1968, 0.2371], ["O", "18f", 0.006, 0.264, 0.1906], ["O", "18f", 0.0353, 0.8673, 0.1531], ["O", "18f", 0.0449, 0.1601, 0.3819]], "relaxed_in": "r²SCAN", "starting_structure": "a calculated one from the Materials Cloud three-dimensional crystals database, as copied in the data set Massive Atomic Diversity"}, "ground_state": {"method": "r²SCAN", "program": "our DFT code", "energy_above_hull_meV_per_atom": 0, "magnetic_order": "none"}, "notes_on_the_results": {"notes": ["Aligned by the mean electrostatic potential, HSE06's valence-band top lies 0.84 eV below r²SCAN's, and its conduction-band bottom 0.39 eV above r²SCAN's, whose gap is 4.85 eV with the supercell's settings. Unless it is said below, a deep level stays put while those edges move, so its depth changes by that edge's shift.", "At the level (−3/−4) the hole is localised on a pair of O that were 2.37 Å apart. Its energy is taken from the orbital that it empties, in the distorted cell with that orbital filled, since r²SCAN would spread it out, and moves with the valence-band top from r²SCAN to HSE06.", "At a charge of −4, its 6 nearest O (at first 2.08 Å away) move about 0.4 Å outwards. At a charge of 0, with two unpaired electrons and 87% of the atoms' spin on two O, one O atom nearby moves 1.2 Å towards the site, and then has 1 O at 1.24 Å, while 5 other O atoms move 0.7 to 0.9 Å. At a charge of −3 the defect has the localised hole. It is shared by two O, which close from 2.37 to 2.21 Å and hold 64% and 27% of its orbital.", "At a charge of −3 the defect can capture an electron from the conduction-band bottom, which frees 3.37 eV. The atoms then move, by 4.0 amu^½ Å in mass-weighted distance, and give 1.35 eV to phonons, so the emission peaks at 2.01 eV. Of that relaxation, 0.32 eV is the correction for the cell's size, mostly for the ions' polarisation beyond it. The motion and its forces are only those within the cell. By the forces that set off that motion, the phonons' mean energy is 78 meV, and so the Huang–Rhys factor is 17. That makes the band 0.77 eV wide at half its height in the cold, and 0.80 eV at 300 K. The two states' parabolas cross 0.75 eV up, which is the classical barrier to capture without light. Any error in HSE06's gap passes into these energies. Stiff modes rule the phonons' mean energy, so the Huang–Rhys factor is a lower bound. The electron is taken from its band's edge, though by this method it first traps itself in this crystal, by 1.22 eV, which would lower the zero-phonon line by as much. In our tests in GaN, this method's emission peaks were 0.15 to 0.9 eV too low.", "At a charge of +2 and −2 at least one starting structure didn't settle, or rearranged the whole cell, and is left out. At a charge of −2 or above, the vacancy's holes can bond the anions around it in many ways. So further starting structures brought those anions together, or moved one towards the empty site. The most promising new structures, if any, were also relaxed in r²SCAN, and count where it finds them clearly lower. A still lower one isn't ruled out. At a charge of +1, r²SCAN's own state would be stable. It is left out, since this method can't put a further hole's energy on the same footing as the trapped first one's, so the defect may well turn positive.", "These further numbers aren't settled. States at a charge of +1, −1 and −2 aren't counted, since this method can't put a further, loosely held hole on the same footing as the trapped first one. If they are counted, then by r²SCAN's own states, at +3, +2, +1, 0, −1, −2, −3 and −4, without the trapped one, (+1/0) lies 1.10 eV above the valence-band top, the metastable (−1/−2) lies 1.58 eV above the valence-band top, (0/−2) lies 1.60 eV above the valence-band top and (−2/−3) lies 1.83 eV above the valence-band top.", "By this method a hole also traps itself in the perfect crystal, by 1.06 eV, so no more than the rest of its depth binds it to the defect. Whether a charge more positive than −2 is stable isn't known, since that turns on an energy that this method can't give.", "These numbers aren't settled, and are only for information. The charges that came out stable are 0, −3 and −4. With the Fermi level at the valence-band top, the formation energy came out at 10.10 eV or less at a charge of −2. A bound isn't a run's energy, but that of the next charge with a weakly bound carrier added. Counted from the valence-band top, the runs put the level (0/−3) at 1.50 eV.", "O₂ is taken as no richer than at 1000 K and 1 bar, and all else is at 0 K. With the Fermi level less than 2.82 eV below the conduction-band bottom its energy is below zero, so it would form until it had pushed the Fermi level back.", "The size correction reaches 3.1 eV, so the energy at a charge of −4 is less sure. Each charge's spin was chosen at a k-point that splits degenerate levels, and in PBEsol unless another came close there, so a higher one may be the true one. Only the nearest neighbours are listed, so longer bonds may be left out. HSE06 often makes so wide a gap too narrow, by a few tenths of an eV or, in the widest, by over 2 eV, so levels may lie further from one edge or both than is given, and one just inside the true gap may be missed. The edges' error also passes into the formation energies of charged states, and of those with a shallow or localised carrier."]}, "run_times": {"this_property": ["Our DFT code, r²SCAN single point (32 atoms, 3×3×3 k-mesh): 9 s on 4 vCPUs (Intel Xeon 6975P-C).", "Our DFT code, HSE06 single point with band energies (32 atoms, 3×3×3 k-mesh, bands at 1 k-point): 1.8 min on 16 vCPUs (AMD EPYC).", "Our DFT code, r²SCAN single point with band energies (32 atoms, 54 k-points, bands at 4 k-points): 10 s on 16 vCPUs (AMD EPYC).", "Our DFT code, r²SCAN DFPT Γ-point phonons, permittivity and Born charges with their ground state (32 atoms, 3×3×3 k-mesh, further k-points of its own for the field's response): 59 s on 16 vCPUs (AMD EPYC).", "pydefect, finite-size charge corrections, 58 runs: 2 to 6 s each on 4 vCPUs, summing to 2.4 min.", "Its runs, timed or not, include those on the perfect crystal, and any on an element, but not those behind its hull of competing phases."]}}